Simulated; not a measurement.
{"formula": "Y5ScN6", "space_group": "C2/m", "property": "point defect", "of": {"defect": "Y on Sc's site"}, "method": {"name": "HSE06 supercell at one k-point, with the atoms held where r²SCAN left them after a search in PBEsol, and corrected for its size", "program": "VASP 6.6.1, with our DFT code for the band gap and the permittivities, and pydefect 0.10.1 for the correction"}, "notes": ["Charges from +2 to −2 were calculated, in a supercell of 60 atoms whose images lie 9.7 Å apart. There, at one mean-value k-point, away from Γ, VASP relaxed 17 defect structures with PBEsol, and then, with r²SCAN, the best at each charge that the defect held. A relaxation stops, often at its first step in the second functional, once it is predicted to gain under 4 meV more in the first or 8 meV in the second, and that gain is counted. One that runs out of steps may have up to 50 meV left. The size correction (after Kumagai and Oba) uses a static permittivity of 94 to 135 by axis.", "VASP then ran HSE06 on one of the defect's structures and on the perfect cell, with the atoms held. Those are the states that were stable in r²SCAN or might become so, and the hybrid hasn't tested any other charge. The valence-band top is the perfect cell's highest level, moved by r²SCAN's step from its k-point to the true top, and the gap of 1.1 eV is HSE06's by our DFT code.", "An electron that might trap itself beside it wasn't sought. Only the nearest neighbours are listed, so longer bonds may be left out."], "values": {"host_band_gap_eV": 1.07, "stable_charges": [0], "transition_levels": []}, "structure": {"cell": {"a": 5.923, "b": 10.26, "c": 5.92, "beta": 109.47}, "sites": [["Y", "2a", 0, 0, 0], ["Y", "4g", 0, 0.335, 0], ["Y", "4h", 0, 0.1669, 0.5], ["Sc", "2d", 0, 0.5, 0.5], ["N", "4i", 0.2568, 0, 0.7452], ["N", "8j", 0.2443, 0.3375, 0.7455]], "relaxed_in": "r²SCAN", "starting_structure": "a calculated one from the Alexandria database"}, "ground_state": {"method": "r²SCAN", "program": "our DFT code", "energy_above_hull_meV_per_atom": 35, "magnetic_order": "none"}, "notes_on_the_results": {"notes": ["The defect is neutral at every Fermi level, with no level found in the gap. No positive state was found to be stable in the gap. No negative state was found to be stable in the gap.", "Counting from the valence-band top, the study from r²SCAN's energies, in the same gap, has no level in the gap.", "At a charge of 0, it has 6 N at 2.39 to 2.47 Å, where Sc had 6 N at 2.36 Å.", "The remaining notes are on the crystal's structure and ground state.", "At its size, the gap in r²SCAN is typically 20 to 40% too narrow, by our tests, and can be under half the real one."], "on_the_method": {"known_error": "This sort of defect wasn't checked systematically, but donors' levels deeper than 0.1 eV were 0.3 eV from measured ones on average, and anion vacancies' 0.5 eV."}}, "run_times": {"this_property": ["Our DFT code, r²SCAN single point (12 atoms, 4×4×4 k-mesh): 7 s on 4 vCPUs (AMD EPYC).", "Our DFT code, HSE06 single point with band energies (12 atoms, 100 k-points, bands at 5 k-points): 63 s on 16 vCPUs (AMD EPYC).", "Our DFT code, r²SCAN single point with band energies (12 atoms, 5×5×5 k-mesh, bands at 4 k-points): 13 s on 4 vCPUs (AMD EPYC).", "Our DFT code, r²SCAN DFPT Γ-point phonons, permittivity and Born charges with their ground state (12 atoms, 135 k-points, 525-point k-mesh for the density and further k-points of its own for the field's response): 1.7 min on 16 vCPUs (AMD EPYC).", "pydefect, finite-size charge corrections, 16 runs: 2 to 3 s each on 4 vCPUs (Intel Xeon), summing to 33 s.", "Its runs, timed or not, include those on the perfect crystal, and the semilocal search for the defect's structures."]}}